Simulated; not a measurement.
{"formula": "Sr2Mg2Ag", "space_group": "C2/c", "property": "relaxed structure and formation energy", "method": {"name": "r²SCAN", "program": "dft", "known_error": "On alloys and other crystals with few anions or none in our tests, it missed measured formation enthalpies by 0.05 eV per atom and volumes by 1.5% on average. Its competing phases and elements may have used any of our builds. Put on one zero, their energies agreed within 0.13 meV per atom in nine of ten, but about one magnetic run in fifty ended in another state."}, "notes": ["A learned potential took the relaxation's first steps, and DFT finished it. No distortion of lower symmetry was looked for, except any that an order of spins or orbitals brings, so the crystal may be unstable against one.", "The hull is built from a list of measured and predicted phases of these elements, in the same method. Most of those were relaxed by a learned potential and then loosely by DFT, which in a few left the potential's cell as it was.", "In our tests the cohesive energies of 22 transition metals missed by 0.4 eV per atom on average, and a compound carries its elements' errors in proportion.", "The states at the Fermi level are averaged over about 0.1 eV.", "The formation energy is relative to fcc Sr (ferromagnetic in r²SCAN, unlike the real metal; the moments lower that metal by about 8 meV per Sr atom), hcp Mg and fcc Ag.", "Our list of phases has no other structure of this formula, so none was compared."], "structure": {"cell": {"a": 12.007, "b": 7.076, "c": 7.913, "beta": 108.42}, "sites": [["Sr", "8f", 0.1606, 0.0851, 0.1422], ["Mg", "8f", 0.0937, 0.3892, 0.459], ["Ag", "4e", 0, 0.7109, 0.25]], "relaxed_in": "r²SCAN", "before_relaxation": {"source": "a calculated one from the Alexandria database", "space_group": "C2/c", "cell": {"a": 12.038, "b": 7.147, "c": 7.846, "beta": 108.07}, "sites": [["Sr", "8f", 0.1608, 0.0852, 0.1414], ["Mg", "8f", 0.0946, 0.3864, 0.4589], ["Ag", "4e", 0, 0.7132, 0.25]]}}, "values": {"formation_energy_eV_per_atom": -0.117, "energy_above_hull_meV_per_atom": 65, "cohesive_energy_eV_per_atom": 2.09, "band_gap_eV": 0.0, "states_at_fermi_level_per_eV_per_atom": 0.69, "unenhanced_sommerfeld_coefficient_mJ_per_K2_per_mol_of_atoms": 1.64, "density_g_per_cm3": 3.45, "volume_Å3_per_atom": 31.9, "magnetic_order": "none", "dimensions_of_bonding": 3, "is_polar": false, "nearest_neighbours_Å": {"Mg–Ag": 2.83, "Sr–Ag": 3.41}, "neighbours": {"Sr": "3 Ag (1 at 3.41, 1 at 3.54 and 1 at 3.99 Å), 6 Mg at 3.57 to 3.98 Å and 6 Sr at 3.99 to 4.26 Å", "Mg": "2 Ag at 2.83 and 2.95 Å, 2 Mg at 2.98 and 3.36 Å and 6 Sr at 3.57 to 3.98 Å", "Ag": "4 Mg (2 at 2.83 and 2 at 2.95 Å) and 6 Sr (2 at 3.41, 2 at 3.54 and 2 at 3.99 Å)"}, "lowest_mixture_of_other_formulas": [{"formula": "SrMg2", "space_group": "P6_3/mmc", "share_of_atoms": 0.6, "formation_energy_eV_per_atom": -0.111, "structure_is_from": "the Materials Project"}, {"formula": "SrAg", "space_group": "Pnma", "share_of_atoms": 0.4, "formation_energy_eV_per_atom": -0.289, "structure_is_from": "the Materials Project"}], "energy_above_that_mixture_meV_per_atom": 65}, "notes_on_the_results": {"notes": ["No lower state came from starting with parallel or opposed spins."]}, "run_times": {"relaxation_and_ground_state": ["The learned potential PET-MAD, first guess at the structure, which DFT may not use (10 atoms): 10 s on 4 vCPUs (Intel Xeon).", "r²SCAN single point, 3 runs (10 atoms): from 18 s (100 k-points, light settings) to 57 s (30 k-points, spin-polarised) on 4 vCPUs (Intel Xeon), summing to 99 s.", "r²SCAN single point, 8 runs: from 6 s (10 atoms, 288 k-points) to 27 s (20 atoms, 72 k-points, spin-polarised, light settings) on 16 vCPUs (AMD EPYC), summing to 1.8 min.", "r²SCAN relaxation (10 atoms, 144 k-points, 6 steps): 11 s on 16 vCPUs (AMD EPYC).", "r²SCAN single point with band energies (10 atoms, 144 k-points, bands at 207 k-points): 16 s on 16 vCPUs (Intel Xeon).", "Together these used 43 vCPU-minutes."]}}